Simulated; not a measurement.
{"property": "binding of a point defect to a dislocation", "host": "GaAs", "host_structure": "zinc-blende", "dislocation": "perfect 60° dislocation", "burgers_vector": "1/2⟨110⟩, 4.01 Å long", "line": "⟨110⟩", "glide_plane": "{111}", "core": "As core", "form": "glide set, with a 5/7 ring and a single period (rings as seen along the line)", "defect": "Be in place of Ga", "series": ["Substitutes for Ga, and its vacancy, at the perfect 60° dislocation (As core) in GaAs, by defect", "Be in place of Ga at the dislocations of GaAs, by dislocation"], "definition": "The defect's energy in the perfect crystal less that at its best place found at the core, each over the same cell without it, so that a positive value means attraction. The defect is defined by the atoms added and removed, and may take any shape. The main value has the Fermi level at the middle of each method's own gap, and on each side the charge that HSE06 makes stable there, among those found. The cores' own bands keep their filling.", "cell": "A periodic cell of 576 atoms, 16.0 Å long along the line, has two straight dislocations of opposite sign. Each lies 20 Å from the nearest other, and the cell was strained to cancel its mean stress, except along the line. They were begun undissociated, and the cell is too small for widely split partials. The two cores are chemically unlike, and can carry opposite charges, which shifts each one's electrostatic potential. One dislocation takes the defect.", "method": "Plane-wave PAW DFT in our DFT code, at 0 K, with no vibrations or spin–orbit coupling. Every run has a cutoff of 330 eV (the middle of its fade, and below the program's default for many elements), with our DFT code's larger frozen core for As, and Gaussian smearing of 0.01 eV. r²SCAN relaxed the structures, at its own lattice. The values in HSE06 and a dielectric-dependent r²SCAN hybrid (8.6% exact exchange, which is 1/ε∞ in r²SCAN) are single points on those. Each supercell's energy follows our DFT code's search for lower electronic states, magnetic ones included. The reference is a perfect supercell of 576 atoms with the same length along the line. Forces are under 0.02 eV/Å, at the k-point (¼, ¼, ¼). Charged cells have Kumagai and Oba's correction, with r²SCAN's static permittivity (a mean of 13.7), and the two cells are aligned by the potential at the atoms farthest from the cores. A charge counts only where our own test finds its carriers bound to the defect, and not spread through the cell or along a core. A carrier that only a hybrid's own relaxation would trap is missed.", "search": "At the core the learned potential PET-MAD made 55 relaxations, from unlike sites and from random leaps. At each charge of the main search another learned potential relaxed 35 starts. DFT relaxed 30 structures: the lowest of those and some sites picked for their strain or bonding, and at other charges its own lowest and some with a bond opened, and some in or beside the form in which the clean core traps a pair of carriers. The perfect crystal was searched likewise, with 3 in DFT.", "known_errors": "This kind of calculation missed its small check against measurements. In Si, r²SCAN binds neutral O 44% and neutral B 90% more strongly than measured, and neutral Au 53% more weakly, though measurements average over sites. A weaker check of sites, mostly against images of nitride alloys, passed with 9 of 10: in eight cases in GaN, AlN and diamond (four from one experiment) r²SCAN puts the solute on the observed side of the core, as its size alone would, and in GaN it picks the dislocation that gathers more Al, but not the one that gathers more Mg. Binding energies in other hosts, and the charge levels, are unchecked. In 15 repeats, a cell with 1.8 times the atoms changed r²SCAN's binding by 0.025 eV (3%) on average, and by up to 0.08 eV (20%) for a charged dopant in GaAs. In 5, a longer line changed it by 0.016 eV (1%) on average. In 29 random cases, two searches from different seeds, one twice as wide and neither with exchanges of atoms, gave main values within 0.05 eV in 25. For a vacancy and an interstitial in SiC they differed by 0.6 and 0.7 eV (19 and 66%). In 6 cases the energy at some charge differed by over 0.1 eV, so the other charges and the levels are less sure. On 67 bindings in 14 semiconductors, r²SCAN in VASP differed by 0.024 eV (2%) on average, and at most by 0.18 eV (43%), for Cu in InP. That leaves out five in which VASP ended in another spin state, and those in which it gave no value. In 58 tests of r²SCAN, PBEsol and RPBE on small cells, these settings gave forces within 0.5% of those at 600 eV with the default cores.", "doubts": ["A charged defect's binding here includes the electrostatic potential of a charged line, which depends on the distance to the other core, and in a real crystal on its screening."], "charge": {"at_the_core": -1, "in_the_perfect_crystal": -1}, "binding_energy_eV": {"r²SCAN": 0.06, "HSE06": 0.06, "dielectric-dependent r²SCAN hybrid": 0.06}, "agreement": "All find attraction. They span 0.00 eV, or 0% of their mean size.", "by_charge": {"+3": {"r²SCAN at the core": "leaves holes in a band", "r²SCAN in the perfect crystal": "not calculated"}, "+1": {"r²SCAN at the core": "4 As at 2.19–2.31 Å, 0.0 μB", "r²SCAN in the perfect crystal": "leaves holes in a band"}, "0": {"r²SCAN at the core": "4 As at 2.19–2.31 Å, 1.0 μB", "r²SCAN in the perfect crystal": "leaves holes in a band"}, "−1": {"r²SCAN at the core": "4 As at 2.19–2.29 Å, 0.0 μB", "r²SCAN in the perfect crystal": "4 As at 2.29 Å, 0.0 μB", "binding_eV": {"r²SCAN": 0.06, "HSE06": 0.06}}}, "charge_levels": {"about": "Transitions between the charges that count, in eV above the perfect crystal's valence edge, so with no shallow, hydrogen-like ones. HSE06 has only the charges that r²SCAN makes stable, or nearly so, in or near its gap, at the core or in the crystal. The core's are given only within the window in which the clean core stays neutral, as judged by the clean array's bands and by opening or forming a bond to trap two carriers, with like trials of one. Here it's narrowed by a deeper trap, which separate runs found by relaxing a guest's charged form without the guest.", "r²SCAN": {"crystal's_gap": 0.96, "in_the_perfect_crystal": "none found", "window": [0.16, 0.72], "at_the_core": {"+1/−1": 0.42}, "binding_eV_with_the_Fermi_level_at_the_window's_ends": [0.57, 0.06]}, "HSE06": {"crystal's_gap": 1.36, "in_the_perfect_crystal": "none found", "window": [0.39, 1.08], "at_the_core": {"+1/−1": 0.66}, "binding_eV_with_the_Fermi_level_at_the_window's_ends": [0.6, 0.06]}}, "by_place": {"about": "r²SCAN's binding at each unlike place that it relaxed, with the charge −1 there and in the perfect crystal. ", "columns": ["x from the core's middle (Å)", "y", "the clean site's volume (% over the crystal's)", "nearest atoms", "binding (eV)"], "rows": [[-2.1, -2.8, -5.0, "4 As at 2.19–2.29 Å", 0.06], [-8.6, 10.6, 0.2, "4 As at 2.28–2.30 Å", -0.03, "between the dislocations"], [4.3, -2.6, -2.3, "4 As at 2.21–2.35 Å", -0.06], [-2.4, 0.6, -1.8, "4 As at 2.24–2.40 Å", -0.06], [1.0, -2.7, -6.3, "4 As at 2.21–2.29 Å", -0.16], [0.8, 3.8, 10.9, "4 As at 2.30–2.60 Å", -0.22], [2.6, 0.6, 0.4, "4 As at 2.21–2.49 Å", -0.25], [2.7, 0.7, 0.4, "4 As at 2.26–2.37 Å", -0.59]]}, "structures_in_r²SCAN": {"about": "Of the main states. Atoms are given in Å from the guest, with z along the line, and at the core y normal to {111}. The crystal's nearest neighbours are 2.45 Å apart. A Löwdin charge depends on its basis, and suits only a comparison of the two places.", "clean_core": {"period_ang": 4.01, "in_8.02_ang_of_line": {"rings_of_3_4_5_or_7_atoms": {"5": 2, "7": 6}, "atoms_without_their_four_usual_neighbours": {"As bonded to 1 As and 2 Ga": 2, "As bonded to 1 As and 3 Ga": 2}}, "shortest_and_longest_bonds_ang": {"Ga–As": [2.38, 2.63], "As–As": [2.46, 2.46]}, "least_and_greatest_bond_angle_deg": [83, 137]}, "at_the_core": {"ang_from_the_core's_middle": 3.5, "side": "the extra half-plane's (compressed)", "clean_site's_Voronoi_volume_percent_over_the_crystal's": -5.0, "clean_site's_neighbours": {"As": 4}, "electron's_potential_energy_at_the_clean_site_over_the_far_atoms'_eV": 0.2, "nearest_atoms": "4 As at 2.19–2.29 Å", "ang_off_its_site": 0.02, "host_atoms_that_moved_over_0.3_bonds": 0, "Lowdin_charge_e": 1.38, "moment_added_to_the_cell_muB": 0.0, "charge_correction_eV": 0.05, "atoms": ["Be 0.00 0.00 0.00", "As 0.92 -0.83 1.81", "As -2.13 -0.62 0.04", "As 0.53 2.21 0.29", "As 0.93 -0.82 -1.93", "Ga 3.12 0.07 1.61", "Ga -3.25 0.23 -1.89", "Ga -0.30 3.39 -1.69", "Ga 1.01 -3.20 1.82", "Ga -3.25 0.22 2.02", "Ga -2.37 -3.03 -0.05", "Ga 3.12 0.07 -2.37", "As 2.64 2.45 1.55", "Ga 0.02 -0.02 3.93", "Ga 0.01 -0.01 -3.97", "Ga 1.01 -3.19 -2.18", "Ga -0.31 3.40 2.22", "As -2.75 2.66 -1.74", "As 4.28 -0.74 -0.40", "As 2.67 2.47 -2.43"]}, "in_the_perfect_crystal": {"nearest_atoms": "4 As at 2.29 Å", "ang_off_its_site": 0.0, "host_atoms_that_moved_over_0.3_bonds": 0, "Lowdin_charge_e": 1.36, "moment_added_to_the_cell_muB": 0.0, "charge_correction_eV": 0.05, "atoms": ["Be 0.00 0.00 0.00", "As 0.00 2.29 0.00", "As -2.16 -0.76 0.00", "As 1.08 -0.76 -1.87", "As 1.08 -0.76 1.87", "Ga -3.42 -0.02 -1.95", "Ga -1.12 3.23 -1.95", "Ga -2.30 -3.20 0.00", "Ga -3.42 -0.02 1.96", "Ga -1.12 3.24 1.96", "Ga 1.15 -3.20 -1.99", "Ga 1.15 -3.20 1.99", "Ga 2.26 3.24 0.00", "Ga 3.41 -0.02 -1.99", "Ga 3.41 -0.02 1.99", "Ga 0.03 -0.02 -3.95", "Ga 0.03 -0.02 3.95"]}}, "run_times": ["r²SCAN relaxation of the host alone in the dipole's cell, with a search for lower electronic states, in our DFT code (576 atoms): 45 s on one H200.", "a search of a defect's sites and shapes, with the learned potential PET-MAD, 2 runs (576 atoms): 124 to 239 s each on 16 vCPUs (AMD EPYC, Intel Xeon).", "r²SCAN relaxation of the defect in the dipole's cell, with a search for lower electronic states, in our DFT code, 30 runs (576 atoms): 46 to 138 s each on one H100.", "relaxations with a learned potential, and not DFT, 7 runs (576 atoms): 4 to 9 s each on one shared H100.", "r²SCAN relaxation of the host after the guest has left, in the dipole's cell, with a search for lower electronic states, in our DFT code, 4 runs (576 atoms): 50 to 73 s each on one H100.", "HSE06 single point of the defect in the dipole's cell, with a search for lower electronic states, in our DFT code, 3 runs (576 atoms): 99 to 103 s each on one H100.", "HSE06 single point of the host alone in the dipole's cell, with a search for lower electronic states, in our DFT code (576 atoms): 92 s on one H200.", "r²SCAN relaxation of carriers that the clean core traps, in the dipole's cell, with a search for lower electronic states, in our DFT code (576 atoms): 54 s on one H200.", "r²SCAN relaxation of carriers that the clean core traps, in the dipole's cell, with a search for lower electronic states, in our DFT code, 7 runs (576 atoms): 51 to 119 s each on one H100.", "dielectric-dependent r²SCAN hybrid single point of the defect in the dipole's cell, with a search for lower electronic states, in our DFT code (576 atoms): 131 s on one H100.", "dielectric-dependent r²SCAN hybrid single point of the host alone in the dipole's cell, with a search for lower electronic states, in our DFT code (576 atoms): 111 s on one H200.", "r²SCAN relaxation of the host alone in the perfect supercell, with a search for lower electronic states, in our DFT code (576 atoms): 41 s on one H100.", "r²SCAN relaxation of the defect in the perfect supercell, with a search for lower electronic states, in our DFT code, 3 runs (576 atoms): 48 to 88 s each on one H200.", "HSE06 single point of the defect in the perfect supercell, with a search for lower electronic states, in our DFT code (576 atoms): 93 s on one H200.", "HSE06 single point of the host alone in the perfect supercell, with a search for lower electronic states, in our DFT code (576 atoms): 87 s on one H200.", "dielectric-dependent r²SCAN hybrid single point of the defect in the perfect supercell, with a search for lower electronic states, in our DFT code (576 atoms): 117 s on one H200.", "dielectric-dependent r²SCAN hybrid single point of the host alone in the perfect supercell, with a search for lower electronic states, in our DFT code (576 atoms): 114 s on one H200."]}